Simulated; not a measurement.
{"formula": "HgI2Br8", "space_group": "C2/m", "property": "Bader charges", "method": {"name": "r²SCAN+rVV10, with Bader's analysis of the density", "program": "our DFT code", "known_error": "In our tests on over 100 crystals, our DFT code's and VASP's mean charges of an element differed by 0.01 e in the median, and by about 0.3 e at most, in perchlorates, where our DFT code's match a calculation with all the electrons."}, "notes": ["Sites are numbered by element in the order of the structure's list, and are given only where an element's atoms differ by 0.05 e or more.", "A Bader charge is not an oxidation state: in a salt it's usually smaller, and in an alloy it also counts how the atoms share the space.", "Our own script averages the atoms' charges, and gives any maximum of the density on a bond between two like atoms of a non-metal or metalloid to those atoms.", "The values leave out spin–orbit coupling.", "The remaining notes are on the crystal's structure and ground state.", "The gap of a halide in r²SCAN+rVV10 is typically 25 to 35% too narrow, by our tests."], "values": {"mean_charges_e": {"Hg": 0.67, "I": 0.35, "Br": -0.17}, "charges_of_unlike_sites_e": {"Br1": -0.35, "Br2": -0.18, "Br3": -0.07}, "mean_basin_volumes_Å3": {"Hg": 25.7, "I": 40.4, "Br": 35.2}}, "structure": {"cell": {"a": 14.645, "b": 7.35, "c": 8.576, "beta": 122.38}, "sites": [["Hg", "2a", 0, 0, 0], ["I", "4i", 0.2055, 0, 0.7643], ["Br", "4i", 0.1875, 0, 0.2573], ["Br", "4i", 0.4355, 0, 0.7313], ["Br", "8j", 0.0746, 0.2527, 0.7548]], "relaxed_in": "r²SCAN+rVV10", "starting_structure": "a calculated one from the Alexandria database"}, "ground_state": {"method": "r²SCAN+rVV10", "program": "our DFT code", "energy_above_hull_meV_per_atom": 52, "magnetic_order": "none"}, "run_times": {"this_property": ["Our DFT code, r²SCAN+rVV10 single point with Bader charges (11 atoms, 120 k-points): 14 s on 16 vCPUs (Intel Xeon)."]}}